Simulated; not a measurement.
{"formula": "AgPdZr2F11", "space_group": "C2/m", "property": "vacancy", "of": {"defect": "Zr vacancy", "ends_as": "Ag on Zr's site beside a vacancy of Ag", "charge": 0}, "method": {"name": "r²SCAN supercell, relaxed in a fixed cell", "program": "dft", "known_error": "In 25 pure metals the vacancy's energy was 0.3 eV from the measured one on average and up to 1.1 eV off, and five vacancies other than O's in compounds with a gap were 0.2 to 1.1 eV too low; no alloy or metallic compound was checked, and of magnetic compounds only two oxides, whose O vacancies were 0.3 and 0.9 eV too high."}, "notes": ["It is in an antiferromagnetic supercell of 90 atoms that repeats every 10.5 Å.", "In the compound the chemical potential of Zr is at most its element's, and wherever it is lower, the vacancy costs less by as much.", "Only the neutral defect was calculated, though in a crystal with a gap a charged one may cost less.", "The remaining notes are on the crystal's structure and ground state.", "r²SCAN can choose the wrong magnetic order, or give one to a crystal that really has none."], "caution": "Some of these results are doubtful; see the notes after them.", "values": {"formation_energy_with_its_atom_put_in_its_element_eV": 15.15, "the_same_with_no_atom_moved_eV": 20.7, "element_as": "ω-Zr (space group P6/mmm, lower in r²SCAN than its usual form)", "change_of_net_moment_muB": null}, "structure": {"cell": {"a": 9.461, "b": 6.992, "c": 7.842, "beta": 116.26}, "sites": [["Ag", "2a", 0, 0, 0], ["Pd", "2c", 0, 0, 0.5], ["Zr", "4i", 0.4931, 0, 0.7638], ["F", "2d", 0, 0.5, 0.5], ["F", "4g", 0, 0.3361, 0], ["F", "4i", 0.2555, 0, 0.6539], ["F", "4i", 0.2767, 0, 0.1078], ["F", "8j", 0.0171, 0.2151, 0.3081]], "relaxed_in": "r²SCAN", "starting_structure": "a measured one from the Crystallography Open Database"}, "ground_state": {"method": "r²SCAN", "program": "dft", "energy_above_hull_meV_per_atom": 22, "magnetic_order": "antiferromagnetic"}, "notes_on_the_results": {"notes": ["In the unrelaxed cell, electrons or holes crowd the bands, for which our own rough estimate has taken 0.64 eV off. Without such corrections, relaxing gains 5.87 eV.", "Relaxing moves the nearest atoms: 7 F by 0.04 to 0.35 Å outwards. One Ag atom moves into the empty site and leaves its own, so the defect is an antisite beside a vacancy of Ag. The distances that shorten by 0.4 Å or more, to under 3.6 Å, are 2 Ag–F from 4.38 to 2.06 Å, 1 Ag–F from 5.25 to 2.23 Å, 1 Ag–F from 2.79 to 2.29 Å, 1 Ag–F from 4.64 to 2.32 Å and 1 Ag–F from 5.97 to 2.52 Å.", "The crystal's gap in r²SCAN is 1.39 eV, and the vacancy leaves 5.0 empty states in it, about 0.4 eV above the valence band (from 0.1 to 0.5 eV in this cell), and 2.0 empty states in it, about 0.9 eV above the valence band, and 1.0 holes in the valence band or near it. Electrons or holes crowd the band of so small a cell, and an estimate of that, 0.32 eV, has been taken off the energy. Even so, the vacancy's energy can lie 0.5 eV from a lone one's. With those carriers in the bands, its moment is unsure.", "Many real oxides, nitrides and halides trap a hole on one or two anions beside a cation's vacancy, and a functional without exact exchange tends to spread it. So such a vacancy's empty levels may lie much deeper in the gap, and nothing here shows that it is a shallow acceptor.", "A learned potential (PET-OMat) gave DFT its first guess. It also pushed the atoms around this vacancy to look for other minima, and the lowest that it reached in that way led DFT to a higher form. Ten further starting structures for DFT had a new bond or two between the vacancy's anions, or one anion moved into the empty site. Those gave no clearly lower form. The potential also relaxed nearby atoms of other elements into the empty site. Only its lowest result was a further starting structure for DFT, with one Ag moved in from 3.9 Å away. That led to the lowest form. No run began with a new bond between the anions around the site that the Ag left, which might lower the form with the moved Ag. A form with the site still empty could persist behind a barrier, which wasn't calculated. Such a search can miss a still lower form. Also relaxed: the same site from its first guess, 1.50 eV higher (its largest move is F's 1.16 Å and its shortest new contact is Ag–F at 1.94 Å); the same site from a pushed guess, 1.55 eV higher (its largest move is F's 0.79 Å and its shortest new contact is Ag–F at 1.94 Å). Part of that comparison is only on the relaxation's coarser k-points.", "The remaining notes are on the crystal's structure and ground state.", "Without a U, the gap in r²SCAN of a compound with moments on an open d shell can be several times too narrow."]}, "run_times": {"this_property": ["The learned potential PET-OMat, relaxations of a supercell with a vacancy (89 atoms, 1 defect position): 4.3 min on 16 vCPUs (AMD EPYC).", "r²SCAN relaxation in a fixed cell, 13 runs (89 atoms, 8 k-points, spin-polarised): from 3.6 min (20 steps) to 13 min (21 steps) on 16 vCPUs, summing to 1.7 h.", "r²SCAN single point, 4 runs (spin-polarised): from 9 s (30 atoms, 36 k-points) to 3.0 min (89 atoms, 12 k-points) on 16 vCPUs, summing to 5.5 min.", "r²SCAN relaxation in a fixed cell, 2 runs (8 k-points, spin-polarised): 4.7 min (90 atoms, 6 steps) and 6.8 min (89 atoms, 9 steps) on 16 vCPUs (Intel Xeon).", "r²SCAN single point, 2 runs (89 atoms, 8 k-points, spin-polarised): 15 to 16 min each on 4 vCPUs (Intel Xeon).", "r²SCAN single point (89 atoms, 12 k-points, spin-polarised): 5.9 min on 16 vCPUs (Intel Xeon).", "Together these used 37 vCPU-hours.", "Its runs, timed or not, include those on the perfect crystal, but not any shared ones behind its element's energy.", "Besides those, the learned potential PET-OMat, relaxations with an atom of another element moved into the empty site: 23 min on 16 vCPUs (AMD EPYC), for 64 vacancies at once."]}}